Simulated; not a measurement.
{"step": "TiCl* + H* → Ti* + HCl*", "face": "Ti₅Si₃(0001)", "about": "Part of a network of reactions for the thermal atomic layer deposition of Ti5Si3 on itself. The slab was cut from the crystal at rev-vdW-DF2's lattice (a = 7.444, c = 5.105 Å), and is 7.7 Å thick, with its lowest 53% of atoms held and Si and Ti outermost. In rev-vdW-DF2 it had the lowest surface energy of 13 endings of 3 low-index faces that aren't polar, each in its smallest cell, at chemical potentials midway between those of the film's equilibria with its two neighbouring solids. It's a magnet in rev-vdW-DF2, with up to 0.3 μB on an atom, and the learned potentials that proposed its structures take no spin. In rev-vdW-DF2's tests of this slab with Cl, CO and an adatom, a finer k-mesh than the energies' moved an energy of adsorption by up to 0.005 eV (0.2%), and more held layers by 0.08 eV (3.8%), where the percentages are of those energies' mean size. The moments lie in the slab's held underside, and the calculated crystal has none. They vary by a few μB a cell with the method and the k-mesh, at little cost in energy. r²SCAN+rVV10 would make the clean slab a stronger magnet, and 10 meV an atom lower than without spin, but that state isn't used.", "method": "Plane-wave PAW DFT in our DFT code. rev-vdW-DF2 made the structures and vibrations, from starts that learned potentials proposed, and r²SCAN+rVV10, optB88-vdW and RPBE are single points on those structures. optB88-vdW is close kin to rev-vdW-DF2, so their agreement shows little, and RPBE has no dispersion, so it binds large fragments too weakly. A star marks what is adsorbed. Each fragment is alone in its cell on a clean face, where a film that grows is crowded and rough. Energies are electronic, with no zero-point energy unless they say so. The slab is Ti54Si36, with its lowest 48 atoms held, in a cell of 1.44 nm² by 25 Å, with a dipole correction. Its k-mesh is 2×2 shifted for structures and 3×3 shifted for energies, which are extrapolated from a Gaussian smearing of 0.2 eV. Each energy had a search for lower electronic states. rev-vdW-DF2's also tested for a magnet, and the other methods have spin only where it found one. Wavenumbers are with the slab held still, so by the reduced mass the stretch of a bond to one of its atoms is too low, by up to about half where that atom is much the lighter. Reactants and products are each at their lowest found, and apart, from runs that aren't among those timed here. Atoms count as bonded within 1.22 times the sum of their covalent radii plus 0.1 Å, and hollows of different stacking aren't told apart.", "search": "The learned potential PET-MAD began 36 scans and 80 guesses with the bonds half made, and refined the lowest. DFT tried 1 of the lowest paths, and a lower one may exist. Moves between sites and conformers are taken to be faster than the step. One calculator jumped between all these structures, which is the likely cause of any warning on its trajectory's energy.", "known_errors": ["Against 15 barriers of small molecules on Ru, Rh, Ir and NiAl, derived from measurements (three are those of functionals that match molecular beams, one of them RPBE), the mean absolute error was 0.41 eV (46% of the mean size) in rev-vdW-DF2, 0.50 (55%) in r²SCAN+rVV10, 0.35 (39%) in optB88-vdW and 0.16 (18%) in RPBE. On average rev-vdW-DF2 put the 7 from the gas 0.56 eV (77%) too low, the 5 splittings on the surface 0.29 eV (31%) too low and the 3 recombinations 0.28 eV (22%) too high. In rev-vdW-DF2, 29 differences between them of over 0.2 eV (0.87 on average) were 58% off, and 86% had the right sign. So rev-vdW-DF2 missed our pass mark (0.2 eV and 25%, with differences under 50% off and 85% right in sign). RPBE met it. Trends between faces are barely tested. No measured case had a halogen, a precursor or a large ligand, or was on Mo or a silicide.", "In all 26 whole reactions that were checked against tabulated enthalpies (of metal halides, carbonyls and RuO₄), all four methods put the way from the gaseous precursor to the film too far uphill, by a mean 1.6 to 1.9 eV a molecule (47% to 57% of the mean size). Their spread doesn't show this error, and how it's shared among the steps is unknown.", "A random 162 steps were searched again on PET-MAD alone, about three times as hard and from another seed. In rev-vdW-DF2 its top was over 0.1 eV lower (about 14% of a typical barrier) in 24, and that much higher in 11. Only 10 of the lower ones were converged saddles that lead to the products, and those were at most 0.5 eV lower.", "As a test of the program alone, VASP made r²SCAN+rVV10 single points on the same structures for 1099 steps of smaller fragments without spin. Its barriers differed from our DFT code's by a mean 0.004 eV (0.6% of their mean size), and by at most 0.03."], "outcome": "On the lowest proposed path DFT couldn't converge this step's saddle, so the barrier is only an estimate, which may be too high or too low. The top is no stationary point: DFT relaxed it with its reacting coordinates held where PET-MAD's path was highest, and with springs on any other bond within the adsorbate that was about to part. Its distances from the slab were held too, as a first relaxation slid away from that point or was otherwise unsound. ", "reaction_energy_eV": {"rev-vdW-DF2": 3.29, "r²SCAN+rVV10": 3.5, "optB88-vdW": 3.32, "RPBE": 3.13, "range": "0.37 eV, 11% of their mean size (0.21 eV without RPBE)", "signs": "agree"}, "in_rev-vdW-DF2": {"apart": {"TiCl*": "Ti to 3 Si and 4 Ti; Cl to 1 Ti", "H*": "H to 3 Ti", "Ti*": "Ti to 3 Si and 4 Ti", "HCl*": "Cl to 1 Ti"}, "at_the_top": {"bonds_to_the_slab_Å": {"Ti1–Ti(s)": [2.5, 3.15, 3.15, 3.18], "Ti1–Si(s)": [2.54, 2.58, 2.58]}, "own_bonds_Å": {"Cl2–H3": 1.29}, "bader_charge_e": "not given, as its basins were doubtful", "work_function_eV": {"clean": 4.54, "with_it": 4.4}, "d_band_centre_of_the_bonded_atoms_when_clean_eV": 1.02, "moment_of_the_cell_μB": {"clean": 2.07, "with_it": 5.44}, "largest_move_of_a_slab_atom_Å": 0.15, "wavenumbers_cm-1": "413i 239i 23 67 86 171 180 228 2570", "structure_Å": "Ti1 0.00 0.00 1.22; Cl2 -3.34 1.66 3.30; H3 -3.82 1.98 2.14; Ti(s) -0.02 0.01 -1.28; Ti(s) 2.13 1.84 -0.21; Ti(s) 0.50 -2.77 -0.20; Ti(s) -2.69 0.94 -0.21; Si(s) 2.12 -0.81 0.08; Si(s) -1.80 -1.44 0.06; Si(s) -0.37 2.28 0.05"}}, "doubts": ["Some of these results are doubtful; see the notes after them."], "notes_on_the_results": {"doubts": ["TiCl* has no spin in r²SCAN+rVV10, which would make the slab a stronger magnet. Its energy includes rev-vdW-DF2's change with spin less the clean slab's, of -0.07 eV.", "H* has no spin in r²SCAN+rVV10, which would make the slab a stronger magnet. Its energy includes rev-vdW-DF2's change with spin less the clean slab's, of -0.03 eV.", "H* had the program's warning on its electronic state: changed order, unconfirmed state.", "Ti* has no spin in r²SCAN+rVV10, which would make the slab a stronger magnet. Its energy includes rev-vdW-DF2's change with spin less the clean slab's, of -0.09 eV.", "HCl* has no spin in r²SCAN+rVV10, which would make the slab a stronger magnet. Its energy includes rev-vdW-DF2's change with spin less the clean slab's, of -0.01 eV.", "HCl* had the program's warning on its electronic state: unconfirmed state.", "The top has no spin in r²SCAN+rVV10, which would make the slab a stronger magnet. Its energy includes rev-vdW-DF2's change with spin less the clean slab's, of -0.08 eV."]}, "run_times": ["a search for a fragment's poses with the learned potential PET-MAD (92 atoms): 274 s on 16 vCPUs (Intel Xeon).", "a search for a step's saddles with the learned potential PET-MAD (93 atoms): 1,662 s on 16 vCPUs (Intel Xeon).", "rev-vdW-DF2 search for a saddle and its ends in our DFT code, with the learned potential PET-MAD choosing the steps (93 atoms): 2,937 s on 16 vCPUs (AMD EPYC).", "rev-vdW-DF2 relaxation of a slab in our DFT code (90 atoms): 360 s on 16 vCPUs (AMD EPYC).", "rev-vdW-DF2 single point on a slab in our DFT code, with a search for lower electronic states, 5 runs (90 to 93 atoms): 38 to 9,352 s each on 16 vCPUs (AMD EPYC, Intel Xeon).", "r²SCAN+rVV10 single point on a slab in our DFT code, with a search for lower electronic states, 2 runs (90 to 93 atoms): 180 to 334 s each on 16 vCPUs (AMD EPYC, Intel Xeon).", "optB88-vdW single point on a slab in our DFT code, with a search for lower electronic states, 2 runs (90 to 93 atoms): 561 to 889 s each on 16 vCPUs (AMD EPYC).", "RPBE single point on a slab in our DFT code, with a search for lower electronic states, 2 runs (90 to 93 atoms): 515 to 1,175 s each on 16 vCPUs (AMD EPYC).", "rev-vdW-DF2 relaxation of a held top in our DFT code, with the learned potential PET-MAD choosing the steps (93 atoms): 264 s on 16 vCPUs (AMD EPYC).", "rev-vdW-DF2 force constants of an adsorbate by finite differences in our DFT code (93 atoms): 822 s on 16 vCPUs (AMD EPYC)."]}